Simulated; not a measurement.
{"step": "CH2CCH2* → CH2C* + CH2*", "face": "δ-Ni₂Si(100)", "about": "Part of a network of reactions for the thermal atomic layer deposition of Ni2Si on itself. The slab was cut from the crystal at rev-vdW-DF2's lattice (a = 5.016, b = 3.715, c = 7.040 Å), and is 6.9 Å thick, with its lowest 44% of atoms held and Ni outermost. In rev-vdW-DF2 it had the lowest surface energy, by only 1 to 3%, of 57 endings of 9 low-index faces that aren't polar, each in its smallest cell, at chemical potentials midway between those of the film's equilibria with its two neighbouring solids. In rev-vdW-DF2's tests of this slab with Cl, CO and an adatom, a finer k-mesh than the energies' moved an energy of adsorption by up to 0.007 eV (0.5%), a wider cell (where the site was the same) by 0.009 eV (0.7%), and more held layers by 0.07 eV (5.0%), where the percentages are of those energies' mean size. The film is taken to be this form of the crystal, though it may grow in another, or be amorphous.", "method": "Plane-wave PAW DFT in our DFT code. rev-vdW-DF2 made the structures and vibrations, from starts that learned potentials proposed, and r²SCAN+rVV10, optB88-vdW and RPBE are single points on those structures. optB88-vdW is close kin to rev-vdW-DF2, so their agreement shows little, and RPBE has no dispersion, so it binds large fragments too weakly. A star marks what is adsorbed. Each fragment is alone in its cell on a clean face, where a film that grows is crowded and rough. Energies are electronic, with no zero-point energy unless they say so. The slab is Ni48Si24, with its lowest 32 atoms held, in a cell of 1.05 nm² by 22.5 Å, with a dipole correction. Its k-mesh is 2×2 shifted for structures and 3×3 for energies, which are extrapolated from a Gaussian smearing of 0.2 eV. Each energy had a search for lower electronic states. rev-vdW-DF2's also tested for a magnet, and the other methods have spin only where it found one. Wavenumbers are with the slab held still, so by the reduced mass the stretch of a bond to one of its atoms is too low, by up to about half where that atom is much the lighter. Reactants and products are each at their lowest found, and apart, from runs that aren't among those timed here. Free molecules and solids were relaxed in rev-vdW-DF2 too, in cells and meshes of their own, and each method has one cutoff for them and the slab. Atoms count as bonded within 1.22 times the sum of their covalent radii plus 0.1 Å, and hollows of different stacking aren't told apart.", "search": "The learned potential PET-MAD began 18 scans and 40 guesses with the bonds half made, and refined the lowest, which it also tried at 24 other places. Another learned potential climbed from 32 copies of the lowest tops. DFT tried 3 of the lowest paths, and a lower one may exist. Moves between sites and conformers are taken to be faster than the step. One calculator jumped between all these structures, which is the likely cause of any warning on its trajectory's energy.", "known_errors": ["Against 15 barriers of small molecules on Ru, Rh, Ir and NiAl, derived from measurements (three are those of functionals that match molecular beams, one of them RPBE), the mean absolute error was 0.41 eV (46% of the mean size) in rev-vdW-DF2, 0.50 (55%) in r²SCAN+rVV10, 0.35 (39%) in optB88-vdW and 0.16 (18%) in RPBE. On average rev-vdW-DF2 put the 7 from the gas 0.56 eV (77%) too low, the 5 splittings on the surface 0.29 eV (31%) too low and the 3 recombinations 0.28 eV (22%) too high. In rev-vdW-DF2, 29 differences between them of over 0.2 eV (0.87 on average) were 58% off, and 86% had the right sign. So rev-vdW-DF2 missed our pass mark (0.2 eV and 25%, with differences under 50% off and 85% right in sign). RPBE met it. Trends between faces are barely tested. No measured case had a halogen, a precursor or a large ligand, or was on Mo or a silicide.", "A random 162 steps were searched again on PET-MAD alone, about three times as hard and from another seed. In rev-vdW-DF2 its top was over 0.1 eV lower (about 14% of a typical barrier) in 24, and that much higher in 11. Only 10 of the lower ones were converged saddles that lead to the products, and those were at most 0.5 eV lower.", "As a test of the program alone, VASP made r²SCAN+rVV10 single points on the same structures for 1099 steps of smaller fragments without spin. Its barriers differed from our DFT code's by a mean 0.004 eV (0.6% of their mean size), and by at most 0.03."], "outcome": "The top is a saddle that was converged on DFT's forces, with a negative curvature along its mode. DFT relaxations from its two sides gave the structures before and after it. Those could stop at 0.05 eV/Å, so either may be a shelf and no true minimum.", "top_above_the_reactants_eV": {"rev-vdW-DF2": 1.0, "r²SCAN+rVV10": 0.97, "optB88-vdW": 0.95, "RPBE": 1.06, "range": "0.11 eV, 11% of their mean size (0.05 eV without RPBE)"}, "top_above_the_free_molecule_eV": {"rev-vdW-DF2": -0.76, "r²SCAN+rVV10": -1.0, "optB88-vdW": -0.67, "RPBE": 0.18, "range": "1.18 eV, 181% of their mean size (0.33 eV without RPBE)", "signs": "differ, but only by RPBE's"}, "reaction_energy_eV": {"rev-vdW-DF2": 0.41, "r²SCAN+rVV10": 0.27, "optB88-vdW": 0.42, "RPBE": 0.47, "range": "0.20 eV, 51% of their mean size (0.15 eV without RPBE)", "signs": "agree"}, "rates": {"about": "By transition-state theory, at kT/h over the highest in free energy of the top and the two sides, with no tunnelling, diffusion or count of equivalent paths. Where two fragments meet, a constant is per site, and is to be multiplied by both coverages. The adsorbate's atoms vibrate harmonically on a rigid slab, with imaginary modes and those under 50 cm⁻¹ raised to that, which understates the entropy of what is loosely bound.", "°C": [200, 300, 400], "forward": {"rev-vdW-DF2_zero_point_change_to_the_top_eV": -0.04, "rev-vdW-DF2_prefactor_over_the_top_at_300_°C_per_s": "2.3e+12", "log10_rate_constant_per_s": {"rev-vdW-DF2": [2.2, 4.0, 5.2], "r²SCAN+rVV10": [2.4, 4.2, 5.4], "optB88-vdW": [2.6, 4.3, 5.5], "RPBE": [1.5, 3.4, 4.7], "range": [1.1, 0.9, 0.8], "range_without_RPBE": [0.4, 0.3, 0.3]}}, "backward": {"rev-vdW-DF2_zero_point_change_to_the_top_eV": 0.03, "rev-vdW-DF2_prefactor_over_the_top_at_300_°C_per_s": "2.7e+12", "log10_rate_constant_per_s": {"rev-vdW-DF2": [6.0, 7.1, 7.9], "r²SCAN+rVV10": [4.7, 6.0, 7.0], "optB88-vdW": [6.5, 7.5, 8.2], "RPBE": [5.8, 7.0, 7.8], "range": [1.8, 1.5, 1.2], "range_without_RPBE": [1.8, 1.5, 1.2]}}, "from_the_gas": {"about": "Of an ideal gas that is trapped at every collision, and then either leaves or takes this step, on 15 sites a nm².", "collisions_per_site_and_s_at_10_Pa": [13000.0, 12000.0, 11000.0], "log10_chance_per_collision": {"rev-vdW-DF2": [0.0, 0.0, -0.1], "r²SCAN+rVV10": [0.0, 0.0, 0.0], "optB88-vdW": [0.0, -0.1, -0.3], "RPBE": [-7.1, -6.7, -6.4], "range": [7.1, 6.7, 6.4], "range_without_RPBE": [0.0, 0.1, 0.3]}}}, "in_rev-vdW-DF2": {"apart": {"CH2CCH2*": "C to 1 Ni (×2); C to 2 Ni", "CH2*": "C to 1 Ni and 1 Si", "CH2C*": "C to 3 Ni and 1 Si; C to 1 Ni"}, "along_the_path": {"before": {"eV_against_the_top_on_the_structures_mesh": -0.77, "parting_C4–C5_Å": 1.45, "bonded": "C to 1 Ni (×2); C to 2 Ni and 1 Si"}, "top": {"eV_against_the_top_on_the_structures_mesh": 0.0, "parting_C4–C5_Å": 2.05, "bonded": "C to 1 Ni; C to 2 Ni and 1 Si; C to 1 Ni and 1 Si"}, "after": {"eV_against_the_top_on_the_structures_mesh": -0.2, "parting_C4–C5_Å": 2.75, "bonded": "C to 1 Ni; C to 2 Ni and 1 Si; C to 1 Ni and 1 Si"}}, "at_the_top": {"bonds_to_the_slab_Å": {"C1–Ni(s)": [2.08], "C4–Si(s)": [1.86], "C4–Ni(s)": [1.94, 2.05], "C5–Si(s)": [1.93], "C5–Ni(s)": [2.0]}, "own_bonds_Å": {"C1–H2": 1.09, "C1–H3": 1.1, "C1–C4": 1.4, "C5–H6": 1.1, "C5–H7": 1.1}, "bader_charge_e": -1.55, "bader_charges_e": {"C1": -0.1, "H2": 0.05, "H3": 0.04, "C4": -0.88, "C5": -0.76, "H6": 0.05, "H7": 0.06}, "work_function_eV": {"clean": 4.95, "with_it": 4.62}, "d_band_centre_of_the_bonded_atoms_when_clean_eV": -1.48, "largest_move_of_a_slab_atom_Å": 0.27, "wavenumbers_cm-1": "256i 183 207 258 373 444 458 570 625 693 853 874 916 995 1294 1320 1433 2973 2997 3061 3073", "structure_Å": "C1 0.00 0.00 1.97; H2 -0.94 -0.08 2.53; H3 0.89 -0.38 2.49; C4 0.12 0.92 0.93; C5 1.88 1.99 1.01; H6 2.48 1.38 1.69; H7 1.31 2.78 1.52; Ni(s) -0.33 -0.90 0.12; Si(s) -1.05 1.50 -0.40; Ni(s) 1.26 1.02 -0.63; Si(s) 2.82 2.77 -0.48"}}, "notes": ["No barrier was sought between the gas and its adsorbed state."], "run_times": ["a search for a fragment's poses with the learned potential PET-MAD (79 atoms): 677 s on 16 vCPUs (Intel Xeon).", "a search for a step's saddles with the learned potential PET-MAD (79 atoms): 937 s on 16 vCPUs (AMD EPYC).", "rev-vdW-DF2 search for a saddle and its ends in our DFT code, with the learned potential PET-MAD choosing the steps, 2 runs (79 atoms): 355 to 359 s each on 16 vCPUs (AMD EPYC).", "rev-vdW-DF2 relaxation of a slab in our DFT code (72 atoms): 23 s on 16 vCPUs (AMD EPYC).", "rev-vdW-DF2 single point on a slab in our DFT code, with a search for lower electronic states, 3 runs (72 to 79 atoms): 21 to 492 s each on 16 vCPUs (AMD EPYC, Intel Xeon).", "r²SCAN+rVV10 single point on a slab in our DFT code, with a search for lower electronic states, 2 runs (72 to 79 atoms): 89 to 172 s each on 16 vCPUs (AMD EPYC).", "optB88-vdW single point on a slab in our DFT code, with a search for lower electronic states, 2 runs (72 to 79 atoms): 32 to 63 s each on 16 vCPUs (AMD EPYC).", "RPBE single point on a slab in our DFT code, with a search for lower electronic states, 2 runs (72 to 79 atoms): 26 to 56 s each on 16 vCPUs (AMD EPYC).", "searches for saddles and their ends with a learned potential, and not DFT (79 atoms): 15 s on one shared H100.", "rev-vdW-DF2 force constants of an adsorbate by finite differences in our DFT code, 2 runs (79 atoms): 285 to 347 s each on 16 vCPUs (AMD EPYC)."]}